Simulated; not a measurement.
{"step": "cyclo[C(O)CHCHCHCHCHCHCH]* → cyclo[C(O)CCHCHCHCHCHCH]* + H*", "face": "Cu(111)", "about": "Part of a network of reactions for the thermal atomic layer deposition of Cu on itself. The slab was cut from the crystal at rev-vdW-DF2's lattice (a = 3.608 Å), and is 6.2 Å thick, with its lowest 50% of atoms held. In rev-vdW-DF2's tests of this slab with Cl, CO and an adatom, a finer k-mesh than the energies' moved an energy of adsorption by up to 0.02 eV (1.4%), a wider cell (where the site was the same) by 0.03 eV (2.2%), and more held layers by 0.04 eV (3.0%), where the percentages are of those energies' mean size.", "method": "Plane-wave PAW DFT in our DFT code. rev-vdW-DF2 made the structures and vibrations, from starts that learned potentials proposed, and r²SCAN+rVV10, optB88-vdW and RPBE are single points on those structures. optB88-vdW is close kin to rev-vdW-DF2, so their agreement shows little, and RPBE has no dispersion, so it binds large fragments too weakly. A star marks what is adsorbed. Each fragment is alone in its cell on a clean face, where a film that grows is crowded and rough. Energies are electronic, with no zero-point energy unless they say so. The slab is Cu64, with its lowest 32 atoms held, in a cell of 0.90 nm² by 22.5 Å, with a dipole correction. Its k-mesh is 2×2 shifted for structures and 4×4 shifted for energies, which are extrapolated from a Gaussian smearing of 0.2 eV. Each energy had a search for lower electronic states. rev-vdW-DF2's also tested for a magnet, and the other methods have spin only where it found one. Wavenumbers are with the slab held still, so by the reduced mass the stretch of a bond to one of its atoms is too low, by up to about half where that atom is much the lighter. Reactants and products are each at their lowest found, and apart, from runs that aren't among those timed here. Atoms count as bonded within 1.22 times the sum of their covalent radii plus 0.1 Å, and hollows of different stacking aren't told apart.", "search": "The learned potential PET-MAD began 18 scans and 40 guesses with the bonds half made, and refined the lowest, which it also tried at 24 other places. Another learned potential climbed from 32 copies of the lowest tops. DFT tried 1 of the lowest paths, and a lower one may exist. Moves between sites and conformers are taken to be faster than the step. One calculator jumped between all these structures, which is the likely cause of any warning on its trajectory's energy.", "known_errors": ["Against 15 barriers of small molecules on Ru, Rh, Ir and NiAl, derived from measurements (three are those of functionals that match molecular beams, one of them RPBE), the mean absolute error was 0.41 eV (46% of the mean size) in rev-vdW-DF2, 0.50 (55%) in r²SCAN+rVV10, 0.35 (39%) in optB88-vdW and 0.16 (18%) in RPBE. On average rev-vdW-DF2 put the 7 from the gas 0.56 eV (77%) too low, the 5 splittings on the surface 0.29 eV (31%) too low and the 3 recombinations 0.28 eV (22%) too high. In rev-vdW-DF2, 29 differences between them of over 0.2 eV (0.87 on average) were 58% off, and 86% had the right sign. So rev-vdW-DF2 missed our pass mark (0.2 eV and 25%, with differences under 50% off and 85% right in sign). RPBE met it. Trends between faces are barely tested. No measured case had a halogen, a precursor or a large ligand, or was on Mo or a silicide.", "A random 162 steps were searched again on PET-MAD alone, about three times as hard and from another seed. In rev-vdW-DF2 its top was over 0.1 eV lower (about 14% of a typical barrier) in 24, and that much higher in 11. Only 10 of the lower ones were converged saddles that lead to the products, and those were at most 0.5 eV lower.", "As a test of the program alone, VASP made r²SCAN+rVV10 single points on the same structures for 1099 steps of smaller fragments without spin. Its barriers differed from our DFT code's by a mean 0.004 eV (0.6% of their mean size), and by at most 0.03."], "outcome": "The top is a saddle that was converged on DFT's forces, with a negative curvature along its mode. DFT relaxations from its two sides gave the structures before and after it. Those could stop at 0.05 eV/Å, so either may be a shelf and no true minimum.", "top_above_the_reactants_eV": {"rev-vdW-DF2": 1.37, "r²SCAN+rVV10": 1.47, "optB88-vdW": 1.4, "RPBE": 1.3, "range": "0.17 eV, 12% of their mean size (0.10 eV without RPBE)"}, "reaction_energy_eV": {"rev-vdW-DF2": 0.81, "r²SCAN+rVV10": 0.82, "optB88-vdW": 0.81, "RPBE": 0.71, "range": "0.11 eV, 14% of their mean size (0.01 eV without RPBE)", "signs": "agree"}, "rates": {"about": "By transition-state theory, at kT/h over the highest in free energy of the top and the two sides, with no tunnelling, diffusion or count of equivalent paths. Where two fragments meet, a constant is per site, and is to be multiplied by both coverages. The adsorbate's atoms vibrate harmonically on a rigid slab, with imaginary modes and those under 50 cm⁻¹ raised to that, which understates the entropy of what is loosely bound.", "°C": [200, 300, 400], "forward": {"rev-vdW-DF2_zero_point_change_to_the_top_eV": -0.19, "rev-vdW-DF2_prefactor_over_the_top_at_300_°C_per_s": "1.4e+13", "log10_rate_constant_per_s": {"rev-vdW-DF2": [0.4, 2.7, 4.3], "r²SCAN+rVV10": [-0.6, 1.9, 3.6], "optB88-vdW": [0.1, 2.5, 4.1], "RPBE": [1.2, 3.3, 4.9], "range": [1.8, 1.4, 1.3], "range_without_RPBE": [1.0, 0.8, 0.7]}}, "backward": {"rev-vdW-DF2_zero_point_change_to_the_top_eV": -0.04, "rev-vdW-DF2_prefactor_over_the_top_at_300_°C_per_s": "1.2e+13", "log10_rate_constant_per_s": {"rev-vdW-DF2": [7.4, 8.5, 9.2], "r²SCAN+rVV10": [6.5, 7.7, 8.6], "optB88-vdW": [7.1, 8.2, 9.0], "RPBE": [7.1, 8.2, 9.0], "range": [0.9, 0.8, 0.6], "range_without_RPBE": [0.9, 0.8, 0.6]}}}, "in_rev-vdW-DF2": {"apart": {"cyclo[C(O)CHCHCHCHCHCHCH]*": "O to 2 Cu; C to 1 Cu (×8)", "H*": "H to 3 Cu", "cyclo[C(O)CCHCHCHCHCHCH]*": "O to 2 Cu; C to 1 Cu (×5); C to 2 Cu"}, "along_the_path": {"before": {"eV_against_the_top_on_the_structures_mesh": -1.32, "parting_C3–H4_Å": 1.1, "bonded": "O to 2 Cu; C to 1 Cu (×8)"}, "top": {"eV_against_the_top_on_the_structures_mesh": 0.0, "parting_C3–H4_Å": 1.79, "bonded": "O to 2 Cu; C to 1 Cu (×5); C to 2 Cu; H to 1 Cu"}, "after": {"eV_against_the_top_on_the_structures_mesh": -0.34, "parting_C3–H4_Å": 2.57, "bonded": "O to 2 Cu; C to 1 Cu (×4); C to 2 Cu; H to 3 Cu"}}, "at_the_top": {"bonds_to_the_slab_Å": {"O1–Cu(s)": [2.04, 2.15], "C2–Cu(s)": [2.36], "C3–Cu(s)": [2.08, 2.11], "H4–Cu(s)": [1.6], "C5–Cu(s)": [2.31], "C7–Cu(s)": [2.23], "C9–Cu(s)": [2.28], "C11–Cu(s)": [2.38]}, "own_bonds_Å": {"O1–C2": 1.33, "C2–C3": 1.41, "C3–C5": 1.45, "C5–C7": 1.4, "C7–C9": 1.45, "C9–C11": 1.41, "C11–C13": 1.44, "C2–C15": 1.46, "C13–C15": 1.36}, "bader_charge_e": -1.02, "bader_charges_e": {"O1": -1.09, "C2": 0.6, "C3": -0.3, "C5": -0.07, "C7": -0.08, "C9": -0.1, "C11": -0.07, "C13": -0.01, "C15": -0.02}, "work_function_eV": {"clean": 5.02, "with_it": 4.22}, "d_band_centre_of_the_bonded_atoms_when_clean_eV": -2.44, "largest_move_of_a_slab_atom_Å": 0.18, "wavenumbers_cm-1": "989i 68 79 100 138 180 194 212 270 299 309 352 417 489 500 552 595 632 699 728 753 773 793 850 857 873 921 939 960 1105 1163 1176 1240 1273 1354 1384 1407 1425 1440 1457 1474 1549 2981 3006 3022 3030 3042 3060", "structure_Å": "O1 0.00 0.00 1.67; C2 1.13 0.56 2.11; C3 2.38 0.14 1.64; H4 1.94 -1.53 1.21; C5 3.70 0.38 2.19; H6 4.22 -0.51 2.56; C7 4.41 1.58 2.29; H8 5.44 1.50 2.63; C9 3.91 2.94 2.21; H10 4.72 3.69 2.22; C11 2.65 3.48 2.52; H12 2.67 4.57 2.62; C13 1.48 2.88 3.12; H14 0.94 3.60 3.74; C15 0.89 1.65 3.05; H16 -0.05 1.53 3.60; Cu(s) 0.35 -1.17 0.03; Cu(s) -0.86 1.14 0.06; Cu(s) 1.76 1.21 -0.07; Cu(s) 2.94 -1.07 0.05; Cu(s) 4.38 1.11 0.11; Cu(s) 2.99 3.38 0.17"}}, "run_times": ["a search for a fragment's poses with the learned potential PET-MAD (80 atoms): 562 s on 16 vCPUs (AMD EPYC).", "a search for a step's saddles with the learned potential PET-MAD (80 atoms): 1,017 s on 16 vCPUs (AMD EPYC).", "rev-vdW-DF2 search for a saddle and its ends in our DFT code, with the learned potential PET-MAD choosing the steps (80 atoms): 629 s on 16 vCPUs (Intel Xeon).", "rev-vdW-DF2 relaxation of a slab in our DFT code (64 atoms): 33 s on 16 vCPUs (AMD EPYC).", "rev-vdW-DF2 single point on a slab in our DFT code, with a search for lower electronic states, 3 runs (64 to 80 atoms): 61 to 965 s each on 16 vCPUs (AMD EPYC, Intel Xeon).", "r²SCAN+rVV10 single point on a slab in our DFT code, with a search for lower electronic states, 2 runs (64 to 80 atoms): 156 to 885 s each on 16 vCPUs (AMD EPYC, Intel Xeon).", "optB88-vdW single point on a slab in our DFT code, with a search for lower electronic states, 2 runs (64 to 80 atoms): 47 to 51 s each on 16 vCPUs (AMD EPYC).", "RPBE single point on a slab in our DFT code, with a search for lower electronic states, 2 runs (64 to 80 atoms): 42 to 173 s each on 16 vCPUs (AMD EPYC, Intel Xeon).", "searches for saddles and their ends with a learned potential, and not DFT (80 atoms): 22 s on one shared H100.", "rev-vdW-DF2 force constants of an adsorbate by finite differences in our DFT code, 3 runs (80 atoms): 475 to 918 s each on 16 vCPUs (AMD EPYC, Intel Xeon)."]}